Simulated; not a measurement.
{"formula": "KLiFeBr5", "space_group": "C2/c", "property": "effective masses", "method": {"name": "r²SCAN+U+rVV10 without spin–orbit coupling or phonons, as the bare bands' conductivity masses, averaged over each edge's carriers at 300 K", "program": "The DFT code and BoltzTraP2 26.3.1"}, "notes": ["A carrier's mass is the harmonic mean over directions.", "The distance to the next band is the least at one k-point, among the states within 0.1 eV of the edge.", "The moments are held in their order, which a real crystal may have lost at 300 K. Another order, even of nearly the same energy, can halve or double a heavy mass.", "Values are capped at 50 mₑ. A heavier mass is only rough, and the interpolation's noise can make it far too light.", "These masses can depend strongly on the U, and with the same U two codes differed by a quarter in one of our tests. Real carriers in such a crystal may hop as small polarons, which are left out.", "The remaining notes are on the crystal's structure and ground state.", "In our tests on five chlorides and bromides, the gap in r²SCAN with a U was up to 1.5 eV too narrow.", "r²SCAN+U+rVV10 can choose the wrong magnetic order, or give one to a crystal that really has none."], "caution": "Some of these results are doubtful; see the notes after them.", "values": {"electron_mass_mₑ": 41, "electron_masses_by_direction_mₑ": {"at 17° from the normal to the ab plane": 20, "at 17° from a": "over 50", "along b": "over 50"}, "electron_density_of_states_mass_mₑ": 22, "effective_density_of_conduction_states_at_300_K_per_cm3": 2.6e+21, "distance_to_the_next_conduction_band_of_its_spin_eV": 0.0, "hole_mass_mₑ": 5.0, "hole_masses_by_direction_mₑ": {"at 9° from [101]": 2.2, "at 7° from [10−1]": 11, "along b": 18}, "hole_density_of_states_mass_mₑ": 4.6, "effective_density_of_valence_states_at_300_K_per_cm3": 2.5e+20, "distance_to_the_next_valence_band_of_its_spin_eV": 0.0}, "structure": {"cell": {"a": 9.435, "b": 12.123, "c": 9.104, "beta": 110.64}, "sites": [["K", "4e", 0, 0.3327, 0.25], ["Li", "4a", 0, 0, 0], ["Fe", "4e", 0, 0.672, 0.25], ["Br", "4e", 0, 0.0701, 0.25], ["Br", "8f", 0.1279, 0.2168, 0.6249], ["Br", "8f", 0.1717, 0.4377, 0.9478]], "relaxed_in": "r²SCAN+U+rVV10 (U = 2.5 eV on Fe)", "starting_structure": "a calculated one from the Alexandria database"}, "ground_state": {"method": "r²SCAN+U+rVV10", "program": "dft", "energy_above_hull_meV_per_atom": 45, "magnetic_order": "antiferromagnetic"}, "notes_on_the_results": {"notes": ["Electrons: 20.2 mₑ at 17° from the normal to the ab plane, 65 at 17° from a and 130 along b, with a harmonic mean of 41.3. Their density-of-states mass, with all bands and valleys, is 22.2 mₑ. At the edge's own wavevector, the next band of its spin lies 0.02 eV higher. Among the states within 0.1 eV of the edge, that vertical distance falls to zero.", "The magnetic cell is twice as large as the crystal's primitive cell. That folds the bands, so the next band can be the same one, brought from another wavevector."], "on_the_method": {"known_error": "We have no test on magnets or on bands as narrow as its electrons' and holes', whose masses depend strongly on the functional and the U, and whose real carriers often hop as small polarons."}}, "run_times": {"this_property": ["r²SCAN+U+rVV10 single point with band energies, 8 runs (32 atoms, 48 k-points, spin-polarised): from 36 s (bands at 1 k-point) to 5.2 min (bands at 160 k-points) on 16 vCPUs, summing to 21 min.", "BoltzTraP2, band interpolation and Boltzmann transport (32 atoms, 36 bands, 187 irreducible k-points): 5 s on 4 vCPUs (AMD EPYC).", "Together these used 5.6 vCPU-hours."]}}